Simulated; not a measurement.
{"formula": "Ba3BiI3", "space_group": "Pm-3m", "property": "electric field gradients and quadrupole couplings", "method": {"name": "r²SCAN+rVV10", "program": "dft", "known_error": "In our tests on 74 crystals, 83 quadrupole couplings of various elements lay typically 10% from the measured ones, and within 25% four times in five, though small ones can be far off."}, "notes": ["The gradients are for atoms at rest. Vzz is the tensor's principal value of largest size. A coupling is the size of eQVzz/h, for the isotope's tabulated quadrupole moment Q (Stone, IAEA, INDC(NDS)-0833, 2021).", "Spin–orbit coupling is left out, which can move the gradients at and beside Bi and I. In our tests it moved some heavy elements' by next to nothing, and Bi's in Bi₂Se₃ by over half.", "The remaining notes are on the crystal's structure and ground state.", "The ground state's two gaps alone don't show whether spin–orbit coupling has inverted the bands.", "Without spin–orbit coupling, the gap in r²SCAN+rVV10 of a compound of Pb, Bi or Po can be far wider than the real one, as it is in PbTe and Bi₂Te₃.", "With spin–orbit coupling a gap in r²SCAN+rVV10 is usually too narrow, unless the bands are inverted, so it needn't be nearer the real one than the gap without."], "structure": {"cell": {"a": 7.013}, "sites": [["Ba", "3c", 0, 0.5, 0.5], ["Bi", "1b", 0.5, 0.5, 0.5], ["I", "3d", 0.5, 0, 0]], "relaxed_in": "r²SCAN+rVV10", "starting_structure": "a calculated one from the Alexandria database"}, "values": {"sites": {"Ba": {"Vzz_1e21_V_per_m2": -11.2, "asymmetry": 0.0, "isotope": "137Ba", "quadrupole_coupling_size_MHz": 63.8, "highest_NQR_line_MHz": 31.9}, "Bi": {"Vzz_1e21_V_per_m2": 0.0}, "I": {"Vzz_1e21_V_per_m2": -10.7, "asymmetry": 0.0, "Vzz_axis": "along ⟨100⟩", "isotope": "127I", "quadrupole_coupling_size_MHz": 179, "highest_NQR_line_MHz": 53.6}}}, "ground_state": {"method": "r²SCAN+rVV10", "program": "dft", "energy_above_hull_meV_per_atom": 22, "magnetic_order": "none"}, "notes_on_the_results": {"notes": ["Among the atoms of I, Vzz lies along 3 different directions.", "By Löwdin's projections, I's p orbital along the axis of Vzz holds 1.87 electrons, and the two across it 1.75 each on average. These counts move charge from anions to cations, so they compare only between sites with like neighbours, and to about 0.03 electron. In our tests an imbalance of under 0.2 electron followed the gradient poorly."]}, "run_times": {"this_property": ["r²SCAN+rVV10 single point with electric field gradients (7 atoms, 108 k-points): 11 s on 4 vCPUs (AMD EPYC).", "r²SCAN+rVV10 single point (7 atoms, 108 k-points): 21 s on 4 vCPUs (Intel Xeon).", "Together these used 2.1 vCPU-minutes."]}}